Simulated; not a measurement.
{"formula": "LuFe6Ge6", "space_group": "P6/mmm", "property": "optical response and colour of a metal", "method": {"name": "r²SCAN", "program": "dft", "known_error": "In our tests on 21 metals, its reflectance near 633 nm missed the measured one by 4 percentage points in the median, but by 19 to 28 in copper, TiN and AuAl₂, and in an earlier test by 38 in VN."}, "notes": ["The spectrum is that of independent particles, without local fields or spin–orbit coupling. The free electrons' damping isn't calculated, but taken as 0.1 eV. The transitions between bands are smeared by 0.1 eV, and their lifetimes, which would smooth peaks and dips, are left out.", "A reflectance is a flat surface's at normal incidence, and the colour is that of its mirror reflection in daylight. They and ε are means over polarisations. The film is free-standing and has that mean ε, and the sunlight is AM1.5G. The sphere is far smaller than the wavelength, and a value for a range is a mean over photon energy. The dip is the lowest clear local minimum from 390 to 750 nm, and its place is only rough.", "These are the figures of the magnetic order that is given, and can change much with that order. The plasma energy and colour can be far off if the moments are false.", "The lowest plasmon is taken as the first energy at which ε₁ rises through zero with an ε₂ under 2, or under 5 if that zero is sharp. The strongest peak of energy loss can lie far higher. Over 8 eV ε₁ often grazes zero, so the plasmon can be many eV wide, and another zero could have counted. Its energy hasn't been tested against measurement.", "The remaining notes are on the crystal's structure and ground state.", "r²SCAN can give a metal moments that are too large, or that the real one lacks, and can choose the wrong order."], "structure": {"cell": {"a": 5.096, "c": 8.133}, "sites": [["Lu", "1a", 0, 0, 0], ["Fe", "6i", 0.5, 0, 0.2497], ["Ge", "2c", "1/3", "2/3", 0], ["Ge", "2d", "1/3", "2/3", 0.5], ["Ge", "2e", 0, 0, 0.3444]], "relaxed_in": "r²SCAN", "starting_structure": "a calculated one from the Materials Project"}, "values": {"unscreened_plasma_energy_of_free_electrons_eV": 2.33, "least_unscreened_plasma_energy_over_polarisations_eV": 2.23, "polarisation_of_plasmon_and_onset": "along c", "lowest_plasmon_eV": 18.73, "interband_onset_eV": null, "reflectance_percent": {"450 nm": 46, "550 nm": 50, "633 nm": 52, "650 nm": 52}, "permittivity_at_633_nm": {"ε1": 5.8, "ε2": 23}, "dip_in_reflectance": {"wavelength_nm": 460, "reflectance_percent": 46}, "interband_ε2": {"0.5 eV": 52, "0.75 eV": 44, "1 eV": 37, "1.25 eV": 28, "1.5 eV": 27, "2 eV": 22, "3 eV": 16, "5 eV": 13}, "colour_CIELAB": {"L*": 76, "a*": -1, "b*": 4, "C*": 4}, "sunlight_absorbed_by_an_opaque_piece_percent": 46, "daylight_through_a_10_nm_film_percent": 22, "width_of_hyperbolic_range_eV": 0.0, "absorption_of_a_small_sphere_in_water_um2_per_um3": {"400 to 700 nm": 12, "700 to 1350 nm": 4.5}, "mean_interband_ε2_from_800_to_2500_nm": 36}, "ground_state": {"method": "r²SCAN", "program": "dft", "energy_above_hull_meV_per_atom": 0, "magnetic_order": "antiferromagnetic"}, "notes_on_the_results": {"notes": ["The free electrons' plasma energy is 2.33 eV (2.2 across c and 2.5 along c). The plasmon is given for light polarised along c, where the crystal conducts best. That polarisation's ε₁ first rises through zero at 0.34 eV, but with an ε₂ of 92 that is too damped to count as a plasmon. The lowest zero that is sharp, or has little loss, is the plasmon at 18.73 eV.", "For light polarised along c, the ε₂ of the transitions between bands is already over 1 at 0.3 eV, the lowest energy that is looked at, so no onset is given. A clear window, in which it stays under 1 just above the plasmon, is looked for only where the plasmon lies under 5 eV.", "At 633 nm, depending on the polarisation, it reflects 49% across c and 57% along c, a contrast of 7 points by the unrounded values.", "The absorption of a small sphere of it in water has no strong, clear peak between 0.5 and 5 eV, but rises to 42 μm² per μm³ by 5 eV. The sphere's plasmon needs ε₁ near −3.5 and a small ε₂.", "From 4.20 eV to 4.53 eV, ε₁ is negative for one polarisation and positive for another, and that is the widest of several such stretches. But to count as hyperbolic it has to be larger in size than ε₂ in both, and no such range is 0.05 eV wide. Within that stretch it comes nearest at 4.48 eV, where ε is −1.1 + 15i across c and 0.80 + 16i along c."]}, "run_times": {"this_property": ["r²SCAN single point with independent-particle optics (13 atoms, 600 k-points, 92 empty bands, spin-polarised): 2.4 h on 16 vCPUs (AMD EPYC)."]}}